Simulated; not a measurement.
{"formula": "MgZn6Ga", "space_group": "Pmm2", "property": "orbital make-up of the electronic states", "method": {"name": "r²SCAN, with Löwdin's projections of the states", "program": "our DFT code", "known_error": "In our tests on 61 crystals, our DFT code and VASP agreed within 0.05 eV on a centre and 1 point on a share nine times in ten, but another choice of orbitals often changes a share by 10 to 60% of itself, and typically moves a centre by 0.1 eV, or by 0.3 for an early metal's d and 0.7 for a metal's p."}, "notes": ["Our DFT code projects the states on free atoms' orbitals, made orthogonal by Löwdin's method, and our own script averages over energy, so counts and shares are approximate.", "A shell's centre is the mean energy of the middle 80% of its filled states, over all its element's atoms, and its marks are the means around their 10% and 90% points. Its count includes its share of the bonds, so a formally empty shell has one too.", "In our tests against measurement (in arXiv:1505.05245 and arXiv:2007.11150), r²SCAN put the d states of Zn and Cd 1.6 to 3.2 eV too high.", "Energies are from the Fermi level, and states are counted down to −17 eV. A shell may have gaps between its marks, so its centre is a mean and needn't be a level. Weight in a distant band can pull a mark far out, and the centre too.", "Densities of states are of both spins, and are converged to about 5%, except beside narrow peaks and in dips. Those at the Fermi level are averaged over about 0.1 eV, so beside a steep edge they take in its tail."], "caution": "Some of these results are doubtful; see the notes after them.", "values": {"filled_shells": {"Zn 3d": {"electrons_per_atom": 10.0, "centre_eV": -7.87, "lower_mark_eV": -8.5, "upper_mark_eV": -7.3}, "Ga 4s": {"electrons_per_atom": 1.7, "centre_eV": -6.16, "lower_mark_eV": -9.4, "upper_mark_eV": -1.8}, "Ga 4p": {"electrons_per_atom": 3.2, "centre_eV": -3.57, "lower_mark_eV": -7.8, "upper_mark_eV": -0.8}}, "states_at_the_fermi_level_per_eV_per_atom": 0.24, "mean_states_per_eV_per_atom_in_ranges_from_the_fermi_level": {"−1.5 to 0 eV": 0.28, "−0.3 to 0 eV": 0.26, "0 to 0.3 eV": 0.24, "0 to 1.5 eV": 0.28}, "shares_at_the_fermi_level_percent": {"Ga 4p": 17, "Ga 4s": 5, "Zn 3d": 2, "the rest": 76}, "states_at_the_fermi_level_per_eV_per_atom_of_its_element": {"Zn 3d": 0.006, "Ga 4s": 0.089, "Ga 4p": 0.34}}, "structure": {"cell": {"a": 4.19, "b": 5.251, "c": 5.828}, "sites": [["Mg", "1a", 0, 0, 0], ["Zn", "1b", 0, 0.5, 0.1665], ["Zn", "1c", 0.5, 0, 0.658], ["Zn", "2g", 0, 0.2585, 0.5575], ["Zn", "2h", 0.5, 0.2404, 0.2409], ["Ga", "1d", 0.5, 0.5, 0.813]], "relaxed_in": "r²SCAN", "starting_structure": "a calculated one from the Alexandria database"}, "ground_state": {"method": "r²SCAN", "program": "our DFT code", "energy_above_hull_meV_per_atom": 86, "magnetic_order": "none"}, "notes_on_the_results": {"notes": ["Within 1.5 eV of the Fermi level the density of states, per eV and atom and averaged over about 0.1 eV, is highest (0.35) at −1.45 eV. Within 1.5 eV of the Fermi level it is lowest (0.22) at +0.30 eV.", "The rest of the states lies in shells that aren't named, such as most elements' outer s, or in no orbital, as between the atoms. At the Fermi level it is so large that the named shells are a poor description. Most metals' empty p shells aren't projected on, so their neighbours' counts and shares take in part of that weight.", "The remaining notes are on the crystal's structure and ground state.", "The crystal's relaxation moved far from the starting structure."]}, "run_times": {"this_property": ["Our DFT code, r²SCAN single point with density of states (8 atoms, 378 k-points, 2,288-point k-mesh for the density of states): 30 s on 16 vCPUs (AMD EPYC)."]}}